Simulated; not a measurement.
{"formula": "SrH2", "space_group": "Pnma", "property": "the cohesive energy, and the share of it that comes from correlation", "method": {"name": "AFQMC on cohesion, starting from the crystal as relaxed in r²SCAN", "program": "Our DFT code; VASP 6.6.1", "as_run": ["Our DFT code calculated the energy by auxiliary-field quantum Monte Carlo (AFQMC) for the structure that r²SCAN relaxed, in a supercell of 24 atoms at one k-point, with a basis made from PBEsol's orbitals. VASP carried it to the infinite crystal by the random-phase approximation (RPA) on Hartree–Fock orbitals."], "by_quantity": ["cohesive energy: AFQMC"], "in_general": "Auxiliary-field quantum Monte Carlo (AFQMC), without a constraint, in a supercell of up to 168 electrons, carried to the infinite crystal by Hartree–Fock and the random-phase approximation (RPA). It leaves out vibrations and spin–orbit coupling. Our DFT code does the random walk, with harder atomic datasets than a ground state's, at their own cutoff. VASP gives Hartree–Fock and the RPA. Our own scripts choose the supercells, extrapolate in the basis and the k-mesh, and add the parts.", "caveats": ["The error is judged from tests against measurements, the walk's noise and the supercell's shape."]}, "notes": ["Our DFT code calculated the energy by auxiliary-field quantum Monte Carlo (AFQMC) for the structure that r²SCAN relaxed, in a supercell of 24 atoms at one k-point, with a basis made from PBEsol's orbitals. VASP carried it to the infinite crystal by the random-phase approximation (RPA) on Hartree–Fock orbitals."], "caution": "Some of these results are doubtful; see the notes after them.", "values": {"cohesive_energy_by_AFQMC_in_eV_per_atom": 2.75, "correction_by_AFQMC_to_the_cohesive_energy_in_eV_per_atom": -0.07, "share_of_the_cohesive_energy_that_comes_from_correlation_in_%": 24}, "structure": {"cell": {"a": 6.347, "b": 3.842, "c": 7.301}, "sites": [["Sr", "4c", 0.2393, 0.25, 0.1119], ["H", "4c", 0.3551, 0.25, 0.4281], ["H", "4c", 0.473, 0.25, 0.8224]], "relaxed_in": "r²SCAN", "starting_structure": "a measured one, of the deuterated compound, from the Crystallography Open Database"}, "notes_on_the_results": {"notes": ["Cohesive energy by AFQMC: 2.75 ± 0.07 eV per atom, from free atoms that are calculated in the same way, without zero-point motion.", "r²SCAN itself gives 2.82 eV per atom, so the correction by AFQMC is −0.07 ± 0.07.", "That correction is under twice its error, so it doesn't quite settle whether the two methods disagree.", "On the same structure, Hartree–Fock gives 2.09 eV per atom, and with the RPA's correlation on its orbitals it gives 2.64. The walk adds 0.11 to that, since at a complete basis the RPA overstates the free atoms' correlation more than the crystal's. So correlation gives 24 ± 2% of the cohesive energy.", "The error is judged from tests against measurements, the walk's noise and the supercell's shape. Much of it cancels between two forms of one formula, whose corrections have differed by about 0.02 eV per atom in our runs. The walk had 260 orbitals, and was carried to a complete basis by walking with more for each electron in a cell of 12 atoms. The last part of that way is by a rule that we fitted on smaller crystals and free atoms. It adds 0.25 eV per atom to the walk's correction of the crystal's energy by the RPA, which the free atoms' calculated part largely cancels."], "on_the_method": {"uncertainty_of_the_calculation": {"cohesive energy": "0.07 eV per atom"}}}, "run_times": {"this_calculation": ["Our DFT code, PBEsol ground state (12 atoms, 16 k-points): 2 s on 4 vCPUs (Intel Xeon).", "Our DFT code, free-projection AFQMC energy with its PBEsol orbitals, 2 runs (1 k-point): 9.0 min (12 atoms, 40 correlated electrons, 240 orbitals, statistical error of 0.4 meV per atom) and 15 min (24 atoms, 80 correlated electrons, 260 orbitals, statistical error of 0.3 meV per atom) on 32 vCPUs (AMD EPYC).", "Our DFT code, free-projection AFQMC energy with its PBEsol orbitals (12 atoms, 1 k-point, 40 correlated electrons, 130 orbitals, statistical error of 0.4 meV per atom): 2.5 min on 16 vCPUs (AMD EPYC)."]}}